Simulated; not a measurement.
{"formula": "CoPtO2", "space_group": "R-3m", "property": "vacancy", "of": {"defect": "Pt vacancy", "charge": 0}, "method": {"name": "r²SCAN+U (U = 2.3 eV on Co) supercell, relaxed in a fixed cell", "program": "dft"}, "notes": ["The values leave out spin–orbit coupling."], "caution": "The crystal's structure or ground state is in some doubt; see the notes after the results.", "structure": {"cell": {"a": 2.825, "c": 17.808}, "sites": [["Co", "3a", 0, 0, 0], ["Pt", "3b", 0, 0, 0.5], ["O", "6c", 0, 0, 0.3879]], "relaxed_in": "r²SCAN+U (U = 2.3 eV on Co)", "starting_structure": "a calculated one from the Materials Project"}, "values": {"formation_energy_with_its_atom_put_in_its_element_eV": null, "element_as": null, "change_of_net_moment_muB": null}, "ground_state": {"method": "r²SCAN+U", "program": "dft", "energy_above_hull_meV_per_atom": 0, "magnetic_order": "none"}, "notes_on_the_results": {"notes": ["Its energy isn't settled. The electrons or holes that it frees crowd the bands of so small a supercell, which can make its energy far too high. In a supercell of 72 atoms that repeats every 9.3 Å, the calculation gave 1.74 eV for the vacancy, against fcc Pt (space group Fm-3m). A lone vacancy's energy in this crystal may be very different, so nothing here counts as a value. A learned potential (PET-OMat) gave DFT its first guess.", "The remaining notes are on the crystal's structure and ground state.", "The crystal comes out as a metal with its U, which suits insulators: a U favours moments, and an order of charges or orbitals that would open a gap can be missed."]}, "run_times": {"this_property": ["The learned potential PET-OMat, relaxations of a supercell with a vacancy (71 atoms, 1 defect position): 33 s on 16 vCPUs (AMD EPYC).", "r²SCAN+U relaxation in a fixed cell, 2 runs (3×3×3 k-mesh, 4 steps): 2.7 min (72 atoms) and 7.5 min (71 atoms) on 16 vCPUs.", "r²SCAN+U single point, 4 runs: from 27 s (4 atoms, 4,410 k-points) to 6.8 min (71 atoms, 3×3×3 k-mesh, spin-polarised) on 16 vCPUs, summing to 17 min.", "r²SCAN+U single point (4 atoms, 486 k-points): 17 s on 4 vCPUs (AMD EPYC).", "r²SCAN+U single point (71 atoms, 245 k-points): 15 min on 32 vCPUs (Intel Xeon).", "Together these used 16 vCPU-hours.", "Its runs, timed or not, include those on the perfect crystal, but not any shared ones behind its element's energy."]}}